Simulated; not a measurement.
{"material": "amorphous Al₀.₆Ca₀.₄O₁.₃ on Ge", "family": "amorphous insulators on silicon, germanium and other cubic channels", "design": {"channel": "Ge", "host": "Al", "guest": "Ca", "share": 0.4, "nitrogen": 0}, "what": "one periodic stack of amorphous Al₀.₆Ca₀.₄O₁.₃ and Ge(001), with two interfaces", "formula": "Al38Ca25Ge88O98", "method": "A stack is periodic, with two abrupt interfaces on Ge(001), and has no native oxide, interlayer, hydrogen or fixed charge. The insulator has just enough extra anions to take the electrons of the faces' cut bonds. The insulator was melted and quenched between the faces by the learned potential PET-MAD, with every mass set to 25 u, under restraints that keep the channel whole, its back bonds free of anions, the anions apart and the film unpolarised. Then r²SCAN relaxed it for up to about eight steps at one k-point, with the channel's inner planes held, and lined up the two sides by the potentials at their atoms. The insulator's edges are medians over 6 cells of the glass alone, which PET-MAD quenched and r²SCAN relaxed. They are from PBE0 with 1/ε∞ of exact exchange, in one snapshot of PET-MAD's zero-point and 300 K vibrations. The channel's edges are HSE06's at r²SCAN's lattice, with the valence edge raised as spin–orbit coupling raises r²SCAN's. The code is our DFT code, but for the channel's lattice and spin–orbit shift and the glass's ε∞, which are VASP's.", "check_against_measurements": {"summary": "This method failed its check, against internal photoemission from one group on 12 channels and photoemission from seven groups on silicon. Between channels, a change in the insulator's conduction edge over the channel's valence edge was 0.68 eV off (root mean square), where 0.5 was allowed and predicting no change gives 0.70. A change of insulator was 0.69 eV off for electrons, against 0.64, and 0.87 for holes, against 0.92. Without silica, both were about twice as far off as predicting no change. Against internal photoemission, the conduction edges of insulators other than silica lay 0.5 eV too low on silicon, on average, and 0.5 eV too high on germanium. Barriers for holes were 0.7 eV too high on average, and Al₂O₃'s and HfO₂'s on silicon 0.9 to 2.3 eV too high. Nine of the alloy channels weren't compared, SiGe among them. The channel's gap, which the barrier for electrons subtracts, is unchecked, as are the density, the permittivity and the bonds.", "properties": {}}, "caveats": ["The potential feels no long-range field, and it sets where the ions near the interface end up, and so the interface's dipole. Melting eight pairs again in r²SCAN moved their mean barriers by up to 0.7 eV, and the standard errors leave that out.", "A stack has a gap if r²SCAN gives it over 0.3 eV at its one k-point. The others are averaged in, and the mean is unsound if they are the majority.", "By our own rule, a cell is partly crystallised if its cations' strongest Bragg peak is over half a perfect crystal's. Glassy ones have 0.15 to 0.4 of it, and some lie between.", "The hybrid's gaps of these glasses can miss those of real films by about 2 eV either way. Silica's is 9.9 eV against a measured 8.9 (Afanas'ev and Stesmans, 2000)."], "against_photoemission": "This very pair wasn't compared. In the check's Al₂O₃ on Ge, the insulator's conduction edge over the channel's valence edge is 0.58 eV above one group's measured value, and the barrier for holes is 0.48 eV above what follows from that group's gap of the insulator. This design may miss by another amount.", "this_stack": {"electron_barrier_ev": 2.87, "hole_barrier_ev": 3.028, "r2scan_gap_at_one_k_point_ev": 0.683}, "mean_of_all_stacks": {"electron_barrier_ev": 3.037, "hole_barrier_ev": 2.862, "percent_with_a_gap": 80.0}, "partly_crystallised": false, "strongest_bragg_peak_of_the_cations": 0.133, "mean_atom_of_the_channel_faces": {"bonds_to_insulator_anions": 2.0, "bonds_to_insulator_cations": 0.0, "bonds_along_the_face": 0.0, "share_with_under_four_bonds": 0.0}, "largest_force_left_ev_angstrom": 0.063, "quench_ps": 14.1, "structure_from_learned_potential": {"lattice_angstrom": [[11.361, 0.0, 0.0], [0.0, 11.361, 0.0], [0.0, 0.0, 34.044]], "sites_fractional": [["Ge", 0.9789, 0.9963, 0.4221], ["Ge", 0.2897, 0.2638, 0.424], ["Ge", 0.9576, 0.4634, 0.42], ["Ge", 0.2666, 0.7649, 0.4087], ["Ge", 0.4854, 0.9737, 0.4165], ["Ge", 0.7488, 0.2643, 0.413], ["Ge", 0.5089, 0.4887, 0.4199], ["Ge", 0.7747, 0.7734, 0.422], ["Ge", 0.1274, 0.3676, 0.3842], ["Ge", 0.38, 0.1251, 0.3769], ["Ge", 0.1216, 0.8891, 0.3754], ["Ge", 0.386, 0.619, 0.3763], ["Ge", 0.6287, 0.3848, 0.3714], ["Ge", 0.871, 0.1247, 0.3766], ["Ge", 0.6323, 0.871, 0.3764], ["Ge", 0.8735, 0.6238, 0.3779], ["Ge", 0.0041, 0.2496, 0.3369], ["Ge", 0.2514, 0.0059, 0.334], ["Ge", 0.0017, 0.7507, 0.3357], ["Ge", 0.2476, 0.4961, 0.3373], ["Ge", 0.5025, 0.2506, 0.3341], ["Ge", 0.7494, 0.0, 0.3342], ["Ge", 0.5045, 0.7487, 0.3344], ["Ge", 0.7538, 0.5082, 0.3325], ["Ge", 0.125, 0.125, 0.292], ["Ge", 0.375, 0.375, 0.292], ["Ge", 0.125, 0.625, 0.292], ["Ge", 0.375, 0.875, 0.292], ["Ge", 0.625, 0.125, 0.292], ["Ge", 0.875, 0.375, 0.292], ["Ge", 0.625, 0.625, 0.292], ["Ge", 0.875, 0.875, 0.292], ["Ge", 0.0, 0.0, 0.2503], ["Ge", 0.25, 0.25, 0.2503], ["Ge", 0.0, 0.5, 0.2503], ["Ge", 0.25, 0.75, 0.2503], ["Ge", 0.5, 0.0, 0.2503], ["Ge", 0.75, 0.25, 0.2503], ["Ge", 0.5, 0.5, 0.2503], ["Ge", 0.75, 0.75, 0.2503], ["Ge", 0.125, 0.375, 0.2086], ["Ge", 0.375, 0.125, 0.2086], ["Ge", 0.125, 0.875, 0.2086], ["Ge", 0.375, 0.625, 0.2086], ["Ge", 0.625, 0.375, 0.2086], ["Ge", 0.875, 0.125, 0.2086], ["Ge", 0.625, 0.875, 0.2086], ["Ge", 0.875, 0.625, 0.2086], ["Ge", 0.0, 0.25, 0.1669], ["Ge", 0.25, 0.0, 0.1669], ["Ge", 0.0, 0.75, 0.1669], ["Ge", 0.25, 0.5, 0.1669], ["Ge", 0.5, 0.25, 0.1669], ["Ge", 0.75, 0.0, 0.1669], ["Ge", 0.5, 0.75, 0.1669], ["Ge", 0.75, 0.5, 0.1669], ["Ge", 0.125, 0.125, 0.1251], ["Ge", 0.375, 0.375, 0.1251], ["Ge", 0.125, 0.625, 0.1251], ["Ge", 0.375, 0.875, 0.1251], ["Ge", 0.625, 0.125, 0.1251], ["Ge", 0.875, 0.375, 0.1251], ["Ge", 0.625, 0.625, 0.1251], ["Ge", 0.875, 0.875, 0.1251], ["Ge", 0.9889, 0.009, 0.0829], ["Ge", 0.2492, 0.251, 0.0848], ["Ge", 0.0012, 0.504, 0.079], ["Ge", 0.2512, 0.7493, 0.083], ["Ge", 0.4993, 0.9988, 0.0845], ["Ge", 0.7531, 0.2497, 0.0823], ["Ge", 0.4985, 0.5023, 0.0852], ["Ge", 0.7607, 0.7472, 0.0822], ["Ge", 0.1386, 0.3761, 0.04], ["Ge", 0.3756, 0.1273, 0.0449], ["Ge", 0.1256, 0.8872, 0.0474], ["Ge", 0.3786, 0.621, 0.0415], ["Ge", 0.631, 0.3857, 0.0455], ["Ge", 0.8616, 0.1249, 0.0346], ["Ge", 0.6339, 0.8811, 0.0452], ["Ge", 0.8796, 0.6319, 0.0332], ["Ge", 0.0128, 0.2462, 0.0001], ["Ge", 0.2266, 0.0297, 0.005], ["Ge", 0.0166, 0.7782, 1.0], ["Ge", 0.3096, 0.4543, 0.999], ["Ge", 0.5096, 0.25, 0.0087], ["Ge", 0.692, 0.0264, 0.9922], ["Ge", 0.5231, 0.7427, 0.0074], ["Ge", 0.7148, 0.5253, 0.9971], ["O", 0.5993, 0.1502, 0.6942], ["Al", 0.9165, 0.3511, 0.7752], ["O", 0.7705, 0.6913, 0.7043], ["O", 0.1109, 0.0059, 0.7125], ["O", 0.9752, 0.7012, 0.764], ["Ca", 0.8013, 0.8708, 0.5169], ["O", 0.6461, 0.2125, 0.4472], ["Ca", 0.9257, 0.2072, 0.5084], ["Al", 0.6806, 0.2399, 0.5584], ["Ca", 0.4764, 0.3242, 0.4924], ["O", 0.186, 0.1328, 0.876], ["O", 0.39, 0.7275, 0.838], ["Al", 0.357, 0.9862, 0.6128], ["O", 0.6139, 0.5045, 0.6566], ["O", 0.2578, 0.513, 0.9549], ["Ca", 0.7865, 0.194, 0.7198], ["Al", 0.1245, 0.7505, 0.8672], ["O", 0.9136, 0.5001, 0.907], ["Al", 0.428, 0.3958, 0.5825], ["Al", 0.2752, 0.862, 0.5601], ["Al", 0.187, 0.4323, 0.5384], ["Al", 0.9601, 0.9837, 0.7003], ["Ca", 0.0281, 0.9529, 0.6106], ["Al", 0.2486, 0.953, 0.6935], ["O", 0.1645, 0.6348, 0.8965], ["O", 0.6102, 0.6343, 0.9822], ["O", 0.8557, 0.3524, 0.4408], ["O", 0.9816, 0.7038, 0.8532], ["Al", 0.6502, 0.1002, 0.484], ["O", 0.8567, 0.3592, 0.8222], ["Al", 0.2296, 0.261, 0.8526], ["Al", 0.9982, 0.7764, 0.8064], ["O", 0.4452, 0.5295, 0.8861], ["O", 0.3309, 0.356, 0.5452], ["Al", 0.436, 0.6826, 0.8857], ["O", 0.3687, 0.0265, 0.7213], ["O", 0.0452, 0.0482, 0.4653], ["O", 0.5736, 0.3452, 0.5756], ["O", 0.3943, 0.8336, 0.5945], ["O", 0.2509, 0.0086, 0.6466], ["O", 0.574, 0.7494, 0.8916], ["Ca", 0.5672, 0.356, 0.9012], ["Ca", 0.6731, 0.9733, 0.6637], ["O", 0.9095, 0.9776, 0.897], ["Al", 0.4792, 0.6771, 0.7894], ["O", 0.9498, 0.8534, 0.6725], ["Al", 0.9278, 0.0661, 0.7872], ["Ca", 0.2408, 0.1744, 0.5304], ["Al", 0.8361, 0.9695, 0.8524], ["O", 0.1327, 0.5081, 0.5807], ["O", 0.7149, 0.7342, 0.4678], ["O", 0.1246, 0.3735, 0.8598], ["Ca", 0.5472, 0.2107, 0.6343], ["O", 0.8874, 0.875, 0.4392], ["O", 0.5894, 0.8725, 0.7141], ["O", 0.4017, 0.8182, 0.772], ["O", 0.9653, 0.5425, 0.4642], ["O", 0.6213, 0.7371, 0.7998], ["O", 0.5727, 0.4983, 0.467], ["O", 0.4535, 0.6288, 0.7392], ["Al", 0.4647, 0.4954, 0.6446], ["Al", 0.4781, 0.9245, 0.745], ["Al", 0.6074, 0.899, 0.9059], ["O", 0.9498, 0.2049, 0.7629], ["O", 0.7237, 0.432, 0.9558], ["O", 0.2697, 0.5014, 0.8124], ["Ca", 0.0993, 0.4515, 0.9154], ["Al", 0.6688, 0.7447, 0.8489], ["O", 0.4969, 0.5205, 0.8064], ["Al", 0.3073, 0.8369, 0.8117], ["O", 0.8251, 0.1084, 0.8285], ["O", 0.5865, 0.1804, 0.5223], ["O", 0.38, 0.8591, 0.4321], ["Al", 0.7783, 0.2522, 0.8479], ["O", 0.7908, 0.0626, 0.4984], ["O", 0.7118, 0.9436, 0.9458], ["O", 0.5518, 0.9915, 0.4635], ["O", 0.158, 0.7843, 0.8158], ["O", 0.418, 0.3482, 0.979], ["Al", 0.8461, 0.3782, 0.9287], ["O", 0.281, 0.0182, 0.5683], ["Ca", 0.2717, 0.6479, 0.6133], ["Ca", 0.7632, 0.8178, 0.7551], ["O", 0.4113, 0.3516, 0.633], ["Al", 0.8734, 0.6325, 0.8843], ["O", 0.5096, 0.0111, 0.6181], ["O", 0.1342, 0.7117, 0.9759], ["O", 0.3077, 0.2062, 0.4709], ["O", 0.7773, 0.2762, 0.8989], ["O", 0.3053, 0.8344, 0.5123], ["O", 0.7148, 0.1568, 0.6021], ["O", 0.1499, 0.8965, 0.8814], ["Al", 0.3839, 0.8977, 0.9393], ["Ca", 0.0857, 0.0327, 0.925], ["O", 0.9849, 0.5844, 0.6946], ["O", 0.0251, 0.7306, 0.5085], ["O", 0.5955, 0.1476, 0.9787], ["O", 0.0943, 0.3046, 0.5336], ["Ca", 0.6945, 0.4733, 0.8053], ["O", 0.9706, 0.3187, 0.9559], ["Ca", 0.1967, 0.1147, 0.7632], ["Al", 0.8566, 0.8787, 0.9323], ["Al", 0.2307, 0.6612, 0.941], ["O", 0.8566, 0.6469, 0.6294], ["Ca", 0.9984, 0.3485, 0.5909], ["O", 0.4358, 0.5451, 0.5948], ["O", 0.2869, 0.8063, 0.695], ["O", 0.3496, 0.7485, 0.9245], ["Al", 0.9016, 0.7056, 0.6764], ["O", 0.0388, 0.4536, 0.7732], ["O", 0.6062, 0.8691, 0.5433], ["Ca", 0.8048, 0.4832, 0.6871], ["O", 0.7641, 0.6318, 0.5574], ["O", 0.1691, 0.7108, 0.4448], ["Ca", 0.0077, 0.6776, 0.5701], ["O", 0.8682, 0.0816, 0.6684], ["O", 0.4315, 0.2612, 0.754], ["O", 0.8035, 0.3315, 0.5468], ["O", 0.4749, 0.9708, 0.9067], ["O", 0.8689, 0.9978, 0.7426], ["Al", 0.5495, 0.8756, 0.5899], ["O", 0.8375, 0.7364, 0.9197], ["O", 0.848, 0.3311, 0.6405], ["O", 0.8887, 0.8885, 0.8115], ["O", 0.2978, 0.9905, 0.8171], ["O", 0.1937, 0.523, 0.4985], ["O", 0.3986, 0.3787, 0.4311], ["Al", 0.0938, 0.6207, 0.4803], ["Ca", 0.7614, 0.5529, 0.496], ["O", 0.5415, 0.0482, 0.769], ["O", 0.7019, 0.8988, 0.8633], ["O", 0.6508, 0.8035, 0.6219], ["Ca", 0.4816, 0.178, 0.816], ["O", 0.88, 0.8438, 0.5793], ["Al", 0.0564, 0.5878, 0.7402], ["O", 0.3787, 0.3145, 0.8577], ["Al", 0.4883, 0.141, 0.7303], ["Al", 0.3215, 0.6679, 0.712], ["O", 0.9579, 0.8951, 0.971], ["O", 0.973, 0.1489, 0.5954], ["O", 0.1563, 0.8009, 0.5856], ["Al", 0.8527, 0.1784, 0.626], ["O", 0.2078, 0.2722, 0.8003], ["O", 0.3728, 0.5924, 0.6692], ["Ca", 0.3648, 0.4474, 0.7546], ["Ca", 0.4934, 0.8143, 0.494], ["Al", 0.169, 0.0093, 0.8452], ["O", 0.7975, 0.3873, 0.7442], ["O", 0.6289, 0.2921, 0.8392], ["Ca", 0.585, 0.6932, 0.6846], ["Al", 0.1443, 0.4149, 0.81], ["O", 0.0663, 0.0364, 0.8078], ["O", 0.7542, 0.6179, 0.8518], ["O", 0.4803, 0.8591, 0.9772], ["Ca", 0.1353, 0.872, 0.4838], ["O", 0.2608, 0.9707, 0.9585], ["Ca", 0.7217, 0.4739, 0.598], ["Al", 0.7764, 0.7398, 0.5962], ["O", 0.1196, 0.1354, 0.9843], ["O", 0.21, 0.5863, 0.7343], ["Al", 0.3917, 0.4688, 0.842]]}, "structure_after_r2scan": {"lattice_angstrom": [[11.361, 0.0, 0.0], [0.0, 11.361, 0.0], [0.0, 0.0, 34.044]], "sites_fractional": [["Ge", 0.9731, 0.992, 0.4223], ["Ge", 0.2818, 0.2626, 0.4205], ["Ge", 0.9504, 0.4665, 0.4171], ["Ge", 0.2602, 0.7618, 0.4073], ["Ge", 0.4797, 0.9696, 0.415], ["Ge", 0.7423, 0.2626, 0.4118], ["Ge", 0.5009, 0.4851, 0.4169], ["Ge", 0.7677, 0.7684, 0.42], ["Ge", 0.1208, 0.3678, 0.383], ["Ge", 0.3755, 0.1227, 0.376], ["Ge", 0.1169, 0.8875, 0.3753], ["Ge", 0.3816, 0.6196, 0.3749], ["Ge", 0.6228, 0.3803, 0.3698], ["Ge", 0.8688, 0.1241, 0.377], ["Ge", 0.6277, 0.8701, 0.3754], ["Ge", 0.8694, 0.624, 0.3758], ["Ge", 0.0012, 0.2476, 0.3359], ["Ge", 0.2485, 0.0023, 0.3332], ["Ge", 0.0002, 0.7497, 0.3345], ["Ge", 0.2455, 0.4944, 0.3362], ["Ge", 0.4983, 0.2468, 0.3327], ["Ge", 0.7484, 0.9989, 0.3338], ["Ge", 0.5024, 0.7476, 0.3332], ["Ge", 0.7504, 0.5046, 0.3314], ["Ge", 0.125, 0.125, 0.292], ["Ge", 0.375, 0.375, 0.292], ["Ge", 0.125, 0.625, 0.292], ["Ge", 0.375, 0.875, 0.292], ["Ge", 0.625, 0.125, 0.292], ["Ge", 0.875, 0.375, 0.292], ["Ge", 0.625, 0.625, 0.292], ["Ge", 0.875, 0.875, 0.292], ["Ge", 0.0, 0.0, 0.2503], ["Ge", 0.25, 0.25, 0.2503], ["Ge", 0.0, 0.5, 0.2503], ["Ge", 0.25, 0.75, 0.2503], ["Ge", 0.5, 0.0, 0.2503], ["Ge", 0.75, 0.25, 0.2503], ["Ge", 0.5, 0.5, 0.2503], ["Ge", 0.75, 0.75, 0.2503], ["Ge", 0.125, 0.375, 0.2086], ["Ge", 0.375, 0.125, 0.2086], ["Ge", 0.125, 0.875, 0.2086], ["Ge", 0.375, 0.625, 0.2086], ["Ge", 0.625, 0.375, 0.2086], ["Ge", 0.875, 0.125, 0.2086], ["Ge", 0.625, 0.875, 0.2086], ["Ge", 0.875, 0.625, 0.2086], ["Ge", 0.0, 0.25, 0.1669], ["Ge", 0.25, 0.0, 0.1669], ["Ge", 0.0, 0.75, 0.1669], ["Ge", 0.25, 0.5, 0.1669], ["Ge", 0.5, 0.25, 0.1669], ["Ge", 0.75, 0.0, 0.1669], ["Ge", 0.5, 0.75, 0.1669], ["Ge", 0.75, 0.5, 0.1669], ["Ge", 0.125, 0.125, 0.1251], ["Ge", 0.375, 0.375, 0.1251], ["Ge", 0.125, 0.625, 0.1251], ["Ge", 0.375, 0.875, 0.1251], ["Ge", 0.625, 0.125, 0.1251], ["Ge", 0.875, 0.375, 0.1251], ["Ge", 0.625, 0.625, 0.1251], ["Ge", 0.875, 0.875, 0.1251], ["Ge", 0.9889, 0.0079, 0.0828], ["Ge", 0.2485, 0.2497, 0.0845], ["Ge", 0.0013, 0.5031, 0.0793], ["Ge", 0.2504, 0.7483, 0.0832], ["Ge", 0.499, 0.9981, 0.0846], ["Ge", 0.7528, 0.249, 0.0822], ["Ge", 0.4988, 0.5009, 0.0852], ["Ge", 0.7609, 0.7473, 0.0823], ["Ge", 0.1344, 0.3725, 0.0391], ["Ge", 0.3718, 0.1222, 0.0441], ["Ge", 0.1235, 0.8843, 0.0468], ["Ge", 0.3755, 0.6171, 0.0413], ["Ge", 0.6287, 0.3823, 0.0448], ["Ge", 0.859, 0.1215, 0.0338], ["Ge", 0.6303, 0.8771, 0.0453], ["Ge", 0.8773, 0.6289, 0.033], ["Ge", 0.0093, 0.2415, 0.9991], ["Ge", 0.2218, 0.0257, 0.0035], ["Ge", 0.0143, 0.774, 0.9996], ["Ge", 0.3043, 0.4514, 0.9985], ["Ge", 0.5053, 0.2466, 0.0088], ["Ge", 0.6865, 0.0203, 0.9918], ["Ge", 0.5202, 0.7377, 0.0079], ["Ge", 0.7113, 0.5218, 0.9964], ["O", 0.5831, 0.1434, 0.691], ["Al", 0.9065, 0.3406, 0.7726], ["O", 0.7607, 0.6777, 0.7033], ["O", 0.099, 0.0011, 0.7093], ["O", 0.9702, 0.6953, 0.7616], ["Ca", 0.7916, 0.858, 0.5147], ["O", 0.6441, 0.2075, 0.4469], ["Ca", 0.9177, 0.186, 0.524], ["Al", 0.6625, 0.2337, 0.5553], ["Ca", 0.4689, 0.3189, 0.4888], ["O", 0.1766, 0.1276, 0.8741], ["O", 0.3836, 0.7206, 0.8363], ["Al", 0.3473, 0.9786, 0.6104], ["O", 0.6071, 0.4916, 0.6533], ["O", 0.2534, 0.5072, 0.9538], ["Ca", 0.7657, 0.1755, 0.7224], ["Al", 0.119, 0.744, 0.8653], ["O", 0.9076, 0.4937, 0.9051], ["Al", 0.4173, 0.3926, 0.5794], ["Al", 0.2656, 0.8528, 0.5581], ["Al", 0.1778, 0.4242, 0.5387], ["Al", 0.9475, 0.9783, 0.6982], ["Ca", 0.0137, 0.938, 0.6087], ["Al", 0.237, 0.9445, 0.6914], ["O", 0.1569, 0.6295, 0.8955], ["O", 0.6076, 0.6316, 0.9817], ["O", 0.8398, 0.366, 0.436], ["O", 0.9763, 0.6969, 0.8507], ["Al", 0.6433, 0.0934, 0.4835], ["O", 0.8467, 0.3506, 0.8194], ["Al", 0.2185, 0.2563, 0.8507], ["Al", 0.9936, 0.7702, 0.8041], ["O", 0.437, 0.5225, 0.8838], ["O", 0.3234, 0.3508, 0.5418], ["Al", 0.429, 0.6757, 0.8842], ["O", 0.3589, 0.0148, 0.719], ["O", 0.0391, 0.0372, 0.4661], ["O", 0.5609, 0.339, 0.5739], ["O", 0.3833, 0.8255, 0.5932], ["O", 0.2434, 0.0035, 0.6448], ["O", 0.5683, 0.7394, 0.8898], ["Ca", 0.5609, 0.3527, 0.8976], ["Ca", 0.6605, 0.9664, 0.6608], ["O", 0.9023, 0.9707, 0.8959], ["Al", 0.4707, 0.6699, 0.7875], ["O", 0.9339, 0.8463, 0.6711], ["Al", 0.9217, 0.0554, 0.7859], ["Ca", 0.2371, 0.1667, 0.5269], ["Al", 0.8297, 0.9614, 0.8512], ["O", 0.1328, 0.5006, 0.5823], ["O", 0.7078, 0.7242, 0.465], ["O", 0.1157, 0.3703, 0.8586], ["Ca", 0.5328, 0.2064, 0.6315], ["O", 0.8776, 0.8721, 0.4372], ["O", 0.5826, 0.8637, 0.7118], ["O", 0.3974, 0.8133, 0.7707], ["O", 0.9564, 0.5445, 0.4614], ["O", 0.6143, 0.7276, 0.7979], ["O", 0.5641, 0.4929, 0.4638], ["O", 0.4414, 0.6218, 0.7378], ["Al", 0.4576, 0.4893, 0.6413], ["Al", 0.4724, 0.9176, 0.7427], ["Al", 0.6031, 0.8883, 0.9049], ["O", 0.9412, 0.1943, 0.7609], ["O", 0.7199, 0.4289, 0.9551], ["O", 0.2581, 0.4974, 0.8104], ["Ca", 0.0926, 0.4456, 0.9149], ["Al", 0.6619, 0.7358, 0.847], ["O", 0.4873, 0.5124, 0.8042], ["Al", 0.3028, 0.8324, 0.8104], ["O", 0.8189, 0.1003, 0.8272], ["O", 0.5681, 0.1704, 0.5203], ["O", 0.374, 0.8558, 0.4304], ["Al", 0.7695, 0.2444, 0.8458], ["O", 0.7796, 0.0538, 0.5013], ["O", 0.7061, 0.935, 0.9453], ["O", 0.5478, 0.9843, 0.4617], ["O", 0.1531, 0.779, 0.8138], ["O", 0.4118, 0.3444, 0.9795], ["Al", 0.8393, 0.3726, 0.9271], ["O", 0.2711, 0.0093, 0.5657], ["Ca", 0.2648, 0.6441, 0.6118], ["Ca", 0.7565, 0.8065, 0.753], ["O", 0.3958, 0.3478, 0.6299], ["Al", 0.8678, 0.6256, 0.8821], ["O", 0.5006, 0.0033, 0.6147], ["O", 0.1297, 0.7049, 0.9751], ["O", 0.2983, 0.2045, 0.4673], ["O", 0.7668, 0.2748, 0.8966], ["O", 0.2998, 0.8213, 0.511], ["O", 0.704, 0.1582, 0.6001], ["O", 0.1441, 0.8904, 0.8794], ["Al", 0.3785, 0.8894, 0.9388], ["Ca", 0.08, 0.0248, 0.9235], ["O", 0.9751, 0.5748, 0.6924], ["O", 0.0198, 0.7271, 0.5069], ["O", 0.591, 0.1419, 0.979], ["O", 0.0908, 0.293, 0.54], ["Ca", 0.6862, 0.4654, 0.8031], ["O", 0.9638, 0.3109, 0.9545], ["Ca", 0.1851, 0.1144, 0.76], ["Al", 0.8512, 0.8712, 0.9313], ["Al", 0.2249, 0.6551, 0.9398], ["O", 0.8467, 0.6391, 0.6278], ["Ca", 0.0366, 0.33, 0.6037], ["O", 0.4263, 0.5409, 0.592], ["O", 0.2697, 0.7964, 0.693], ["O", 0.3441, 0.7412, 0.9231], ["Al", 0.8902, 0.696, 0.6749], ["O", 0.0269, 0.4462, 0.771], ["O", 0.5962, 0.8554, 0.5411], ["Ca", 0.7957, 0.4711, 0.6846], ["O", 0.7607, 0.6217, 0.5548], ["O", 0.1659, 0.7022, 0.4434], ["Ca", 0.9982, 0.6657, 0.5677], ["O", 0.8544, 0.0782, 0.6668], ["O", 0.4084, 0.2496, 0.7508], ["O", 0.7798, 0.3251, 0.5406], ["O", 0.4711, 0.96, 0.9063], ["O", 0.8585, 0.9894, 0.7411], ["Al", 0.5392, 0.8648, 0.5876], ["O", 0.8314, 0.7301, 0.9172], ["O", 0.8556, 0.3277, 0.6359], ["O", 0.8851, 0.8837, 0.8098], ["O", 0.2948, 0.9859, 0.8163], ["O", 0.1755, 0.5127, 0.4986], ["O", 0.3886, 0.3781, 0.4278], ["Al", 0.0854, 0.6165, 0.4788], ["Ca", 0.7543, 0.5364, 0.493], ["O", 0.5348, 0.0448, 0.7653], ["O", 0.6958, 0.8895, 0.8617], ["O", 0.6408, 0.7939, 0.6197], ["Ca", 0.4681, 0.1694, 0.8132], ["O", 0.8698, 0.8341, 0.5774], ["Al", 0.0473, 0.5789, 0.7379], ["O", 0.3683, 0.3089, 0.8545], ["Al", 0.472, 0.1332, 0.7269], ["Al", 0.3113, 0.6592, 0.7095], ["O", 0.9539, 0.8874, 0.9695], ["O", 0.9599, 0.1366, 0.5924], ["O", 0.1455, 0.7933, 0.5836], ["Al", 0.8424, 0.1748, 0.6237], ["O", 0.194, 0.2681, 0.7986], ["O", 0.3703, 0.5893, 0.6667], ["Ca", 0.3522, 0.4396, 0.7532], ["Ca", 0.4866, 0.8039, 0.4912], ["Al", 0.1636, 0.004, 0.8432], ["O", 0.7857, 0.3733, 0.7417], ["O", 0.6196, 0.2816, 0.8363], ["Ca", 0.5764, 0.6826, 0.6827], ["Al", 0.1323, 0.411, 0.8085], ["O", 0.0629, 0.0297, 0.8052], ["O", 0.7485, 0.6097, 0.8496], ["O", 0.471, 0.851, 0.9776], ["Ca", 0.1322, 0.8648, 0.482], ["O", 0.2554, 0.965, 0.9572], ["Ca", 0.7267, 0.4587, 0.5939], ["Al", 0.7664, 0.7292, 0.5941], ["O", 0.1151, 0.1303, 0.9826], ["O", 0.2005, 0.5729, 0.7305], ["Al", 0.3808, 0.4633, 0.8397]]}, "definitions": "The barrier for holes is the channel's valence edge less the insulator's, and that for electrons is the insulator's conduction edge less the channel's. By our own rule, the glass's valence edge passes over one filled level for every 20 anions, which in oxides usually puts it 0.2 to 0.7 eV under the highest, and with nitrogen can put it further. Its conduction edge passes over up to as many empty levels that are spread over fewer than ten atoms.", "run_times": ["r²SCAN and HSE06 on the channel's crystal in our DFT code (8 atoms): 44 s on 16 vCPUs (Intel Xeon).", "melt, quench and vibrations of the glass with PET-MAD, 6 runs (115 atoms): 2,714 to 8,484 s each on 4 vCPUs (AMD EPYC).", "r²SCAN relaxation of the glass in our DFT code, 6 runs (115 atoms): 103 to 380 s each on 16 vCPUs (AMD EPYC, Intel Xeon).", "levels of the glass in our DFT code, once with HSE06 and twice with dielectric-dependent PBE0, 6 runs (115 atoms): 197 to 491 s each on 16 vCPUs (AMD EPYC, Intel Xeon).", "melt and quench of the insulator on the channel with PET-MAD, 10 runs (249 atoms): 750 to 1,465 s each on 16 vCPUs (AMD EPYC, Intel Xeon).", "r²SCAN relaxation of the stack in our DFT code, 10 runs (249 atoms): 299 to 628 s each on 16 vCPUs (AMD EPYC, Intel Xeon)."]}